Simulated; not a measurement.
{"film": "amorphous Ga–Zn oxide (Ga:Zn = 2:1)", "defect": "one added H", "method": "Plane-wave PAW DFT in VASP 6.6.1, with the potentials In_d, Ga_d_GW, Zn, O and H, at 450 eV, in a periodic amorphous cell of about 72 metal atoms, made self-consistent at the one k-point (¼, ¼, ¼). Each run begins with a rough one in PBEsol, which in a charged cell gives a BRMIX warning, as it starts from neutral atoms. Every run is a single point at a structure that r²SCAN relaxed in our DFT code, in a cell that a learned potential had quenched. A defect's structure is a minimum from a search about one site. It needn't be the lowest there, nor its charge the stable one. The cell has one defect for about 100 O, and a uniform background cancels any charge. Its O are matched to the perfect film's by the least movement, which also names any vacant site, and a distance from the defect is from the nearest of that site and its H. The O K edge is the absorption of X-rays by one O's 1s electron, in the dipole approximation, as the mean of three polarisations. The cell is made self-consistent, without spin, with a whole 1s electron or half of one taken from that O and from the cell, in the meta-GGA r²SCAN or LAK. With that density held, the empty levels are found at four special k-points. A line's energy is its level, plus the cost in total energy of the whole hole in the same functional, plus one constant for each method, which puts crystalline ZnO's highest peak at 537.6 eV, the median of seven published spectra, which span 1.1 eV. Lines are Gaussians, 1 eV wide at half height, and there are no vibrations or excitations of a second electron. Everything is for 528 to 548 eV. The edge is where the cross-section first reaches 0.25 Mb, the mean energy is weighted by it, and a peak is a maximum that stands out by 3% of the highest. An initial-state shift is the depth of r²SCAN's 1s level with no hole, less the mean in the perfect cell. For that, the levels of the half of the atoms that lie furthest from the defect are aligned with the perfect cell's. The O is the hydroxyl's, or at a vacancy the one within 4 Å whose level the vacancy changes most, up or down. It's compared with the O at the same site of the perfect film. A film's spectrum would be the mean over all its O. The initial-state shifts aren't corrected for the charged defect's periodic images or background. In, Ga and Zn count as bonded to O within 2.65, 2.35 and 2.5 Å, and to H within 2.45, 2.2 and 2.25, and H to O within 1.3.", "film's_making": "The film is modelled by 8 cubic, periodic and stoichiometric cells of 168 atoms, with no surface and no hydrogen of their own. A learned potential cooled each from a melt, at 10 K/ps from 1,900 to 700 K, at no pressure. r²SCAN relaxed the cells to zero pressure, though a cube keeps a shear stress of about 1 GPa, and aged them: it put a vacancy (neutral, and +2) or a proton at each O, or a hydride beside each metal atom, relaxed, undid that and relaxed again, and kept any form that was over 0.04 eV lower with no O–O or metal–metal bond. A wider search can still find lower ones. A sputtered or ALD film isn't made so, and its structure may differ.", "known_errors": "At three sites in r²SCAN with a whole hole, a 3×3×3 mesh in place of the four k-points changed the cross-section by 1% on average, and moved the edge and peaks by at most 0.1 eV, though a faint peak can come or go. No larger cell was tried, and no second code has repeated a spectrum.", "lab_check": "Six measured peaks of crystalline β-Ga₂O₃, In₂O₃ and Mg(OH)₂ were compared with our nearest ones. On the scale that we had fixed beforehand, from the highest peaks of ZnO and MgO, r²SCAN's with a whole hole were 1.0 eV off on average, or 30% of the peaks' spacing, which misses our bar of 15%. That matched different peaks of MgO, so after seeing the spectra we set the scale here on ZnO alone. On it the miss is 0.5 eV (15%) with a whole hole in either functional, which is no fresh test. Half a hole does as well on the oxides, but gives no separate first peak in the hydroxide. The heights weren't checked, and we found no measured spectrum of a film like these or of a defect.", "series": "O K edges: added H atoms in amorphous Ga–Zn oxide (Ga:Zn = 2:1)", "cell": {"name": "cell 8, site 138", "atoms_with_no_defect": "Ga48 Zn24 O96", "side_Å": 12.94, "film's_density_g/cm³": 5.08}, "charge": "+1", "hydrogen_is": "a hydroxyl", "atoms_within_4_Å_of_the_defect_or_described_below,_by_their_numbers_in_this_cell,_xyz_in_Å": "H 168: 0.00 0.00 0.00; O 149: -0.32 -0.89 -0.25; O 73: 0.19 1.90 0.25; Zn 56: -1.78 -0.41 -1.43; Ga 2: 1.01 -2.18 0.20; O 138: 1.10 -1.52 2.03; O 128: -2.09 1.44 -1.11; Ga 10: -0.57 2.51 -1.33; O 85: 2.38 -1.45 -0.95; Zn 48: -0.20 -0.38 2.99; Ga 39: 2.00 2.27 0.60; Ga 9: -1.16 2.49 1.50; O 122: -1.32 1.11 2.70; O 144: 2.21 1.49 2.27; O 76: 0.37 2.08 -2.80; O 110: 3.06 1.57 -0.80; Zn 68: 2.70 -0.41 2.26; O 155: -1.44 -0.34 -3.37; O 161: 0.03 -3.74 -0.29; Ga 30: 3.67 -0.11 -1.30; O 132: -3.34 -1.53 -1.51", "about_this_form": ["The perfect film here is a lower form of the cell, to which the search for this defect led.", "The film doesn't go back once this defect is undone, so its changes include a lasting rearrangement."], "O": "atom 149", "is": "a hydroxyl's O", "neighbours_(and_how_many_O_each_metal_has)": "Ga at 1.91 Å (5 O), Zn at 1.94 Å (4 O); H at 0.975 Å", "from_the_defect_Å": 0.97, "in_the_perfect_film": "Ga at 1.83 Å (5 O), Zn at 1.84 Å (4 O), Zn at 1.97 Å (4 O)", "moved_from_there_Å": 0.8, "initial-state_shift_in_r²SCAN_eV": 0.54, "of_which_the_change_from_the_perfect_film_eV": 1.24, "absorption_in_the_perfect_film": {"cross-section_in_Mb_at_every_0.5_eV_from_528_eV": {"r²SCAN, whole hole": "0.00 0.00 0.00 0.00 0.00 0.00 0.02 0.08 0.21 0.40 0.57 0.69 0.84 0.93 0.90 0.92 1.01 0.94 0.79 0.71 0.62 0.59 0.58 0.52 0.50 0.52 0.51 0.48 0.47 0.43 0.41 0.42 0.45 0.48 0.49 0.46 0.41 0.39 0.39 0.38 0.38", "r²SCAN, half a hole": "0.00 0.00 0.00 0.00 0.00 0.02 0.05 0.12 0.23 0.34 0.44 0.58 0.70 0.77 0.84 0.95 1.09 1.08 1.01 0.93 0.82 0.79 0.73 0.67 0.67 0.67 0.63 0.62 0.58 0.51 0.48 0.49 0.53 0.58 0.60 0.55 0.49 0.48 0.45 0.44 0.43", "LAK, whole hole": "0.00 0.00 0.00 0.00 0.00 0.01 0.04 0.12 0.27 0.47 0.59 0.67 0.81 0.87 0.88 0.95 1.00 0.87 0.74 0.68 0.61 0.60 0.55 0.47 0.45 0.47 0.47 0.45 0.45 0.43 0.41 0.42 0.44 0.47 0.47 0.44 0.40 0.38 0.38 0.37 0.37"}, "peaks_in_eV_(and_Mb)": {"r²SCAN, whole hole": "534.6 (0.93), 536.1 (1.01), 544.8 (0.49)", "r²SCAN, half a hole": "536.2 (1.10), 544.9 (0.60)", "LAK, whole hole": "535.9 (1.00), 540.8 (0.48), 544.7 (0.48)"}, "edge_eV": {"r²SCAN, whole hole": 532.12, "r²SCAN, half a hole": 532.07, "LAK, whole hole": 531.94}, "mean_energy_eV": {"r²SCAN, whole hole": 538.93, "r²SCAN, half a hole": 539.31, "LAK, whole hole": 538.84}}, "absorption_with_the_defect": {"cross-section_in_Mb_at_every_0.5_eV_from_528_eV": {"r²SCAN, whole hole": "0.00 0.00 0.00 0.00 0.00 0.00 0.00 0.00 0.00 0.01 0.05 0.13 0.30 0.51 0.71 0.95 1.22 1.43 1.58 1.42 1.07 0.81 0.70 0.65 0.60 0.58 0.56 0.59 0.65 0.67 0.62 0.55 0.48 0.40 0.37 0.39 0.41 0.44 0.46 0.46 0.42", "r²SCAN, half a hole": "0.00 0.00 0.00 0.00 0.00 0.00 0.00 0.00 0.00 0.02 0.06 0.13 0.22 0.31 0.40 0.53 0.69 0.95 1.17 1.19 1.14 1.08 1.03 1.01 0.94 0.83 0.75 0.76 0.83 0.97 0.99 0.87 0.66 0.51 0.47 0.47 0.50 0.53 0.54 0.52 0.51", "LAK, whole hole": "0.00 0.00 0.00 0.00 0.00 0.00 0.00 0.00 0.00 0.02 0.06 0.14 0.31 0.53 0.74 0.99 1.29 1.50 1.53 1.29 0.98 0.78 0.67 0.64 0.58 0.55 0.53 0.54 0.59 0.62 0.61 0.56 0.50 0.42 0.38 0.39 0.41 0.43 0.44 0.44 0.41"}, "peaks_in_eV_(and_Mb)": {"r²SCAN, whole hole": "537.0 (1.58), 542.3 (0.67)", "r²SCAN, half a hole": "537.3 (1.20), 542.8 (1.00), 546.9 (0.54)", "LAK, whole hole": "536.8 (1.55), 542.6 (0.62)"}, "edge_eV": {"r²SCAN, whole hole": 533.89, "r²SCAN, half a hole": 534.14, "LAK, whole hole": 533.86}, "mean_energy_eV": {"r²SCAN, whole hole": 539.69, "r²SCAN, half a hole": 540.55, "LAK, whole hole": 539.63}}, "change_from_the_perfect_film_eV": {"edge": {"r²SCAN, whole hole": 1.77, "r²SCAN, half a hole": 2.07, "LAK, whole hole": 1.92}, "mean energy": {"r²SCAN, whole hole": 0.76, "r²SCAN, half a hole": 1.24, "LAK, whole hole": 0.79}}, "run_times": ["r²SCAN ground state, with core levels and field gradients, in VASP, 2 runs (168 to 169 atoms): 415 to 615 s each on 16 vCPUs (AMD EPYC, Intel Xeon).", "r²SCAN single point with a core hole, and its absorption at that density, in VASP, 2 runs (168 to 169 atoms): 2,300 to 2,375 s each on 16 vCPUs (AMD EPYC).", "r²SCAN single point with half a core hole, and its absorption at that density, in VASP, 2 runs (168 to 169 atoms): 1,664 to 2,054 s each on 16 vCPUs (AMD EPYC, Intel Xeon).", "LAK single point with a core hole, and its absorption at that density, in VASP, 2 runs (168 to 169 atoms): 1,877 to 2,108 s each on 16 vCPUs (Intel Xeon).", "LAK ground state, with core levels and field gradients, in VASP, 2 runs (168 to 169 atoms): 605 to 619 s each on 16 vCPUs (Intel Xeon)."]}